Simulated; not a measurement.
{"property": "binding of a point defect to a dislocation", "host": "Si", "host_structure": "diamond-cubic", "dislocation": "30° Shockley partial", "burgers_vector": "1/6⟨112⟩, 2.22 Å long", "line": "⟨110⟩", "glide_plane": "{111}", "form": "glide set, with its core atoms paired along the line", "defect": "interstitial Ar", "series": ["Interstitials at the 30° Shockley partial in Si, by defect", "Interstitial Ar at the dislocations of Si, by dislocation", "Interstitial Ar at the 30° Shockley partial in diamond-cubic elements, by host"], "definition": "The defect's energy in the perfect crystal less that at its best place found at the core, each over the same cell without it, so that a positive value means attraction. The defect is defined by the atoms added and removed, and may take any shape. The main value has the Fermi level at the middle of each method's own gap, and on each side the charge that HSE06 makes stable there, among those found. The cores' own bands keep their filling.", "cell": "A periodic cell of 576 atoms, 15.4 Å long along the line, has two straight dislocations of opposite sign, joined by a ribbon of intrinsic stacking fault. Each lies 18 Å from the nearest other, and the cell was strained to cancel its mean stress, except along the line. One dislocation takes the defect.", "method": "Plane-wave PAW DFT in our DFT code, at 0 K, with no vibrations or spin–orbit coupling. Every run has a cutoff of 330 eV (the middle of its fade, and below the program's default for many elements) and Gaussian smearing of 0.01 eV. r²SCAN relaxed the structures, at its own lattice. The values in HSE06 and a dielectric-dependent r²SCAN hybrid (8.5% exact exchange, which is 1/ε∞ in r²SCAN) are single points on those. Each supercell's energy follows our DFT code's search for lower electronic states, magnetic ones included. The reference is a perfect supercell of 576 atoms with the same length along the line. Forces are under 0.02 eV/Å, at the k-point (¼, ¼, ¼). Charged cells have Kumagai and Oba's correction, with r²SCAN's static permittivity (a mean of 11.7), and the two cells are aligned by the potential at the atoms farthest from the cores. A charge counts only where our own test finds its carriers bound to the defect, and not spread through the cell or along a core. A carrier that only a hybrid's own relaxation would trap is missed.", "search": "At the core the learned potential PET-MAD made 96 relaxations, from unlike hollows and other places and from random leaps. At each charge of the main search another learned potential relaxed 76 starts. DFT relaxed 1 structures: the lowest of those. The perfect crystal was searched likewise, with 14 in DFT.", "known_errors": "This kind of calculation missed its small check against measurements. In Si, r²SCAN binds neutral O 44% and neutral B 90% more strongly than measured, and neutral Au 53% more weakly, though measurements average over sites. A weaker check of sites, mostly against images of nitride alloys, passed with 9 of 10: in eight cases in GaN, AlN and diamond (four from one experiment) r²SCAN puts the solute on the observed side of the core, as its size alone would, and in GaN it picks the dislocation that gathers more Al, but not the one that gathers more Mg. Binding energies in other hosts, and the charge levels, are unchecked. In 15 repeats, a cell with 1.8 times the atoms changed r²SCAN's binding by 0.025 eV (3%) on average, and by up to 0.08 eV (20%) for a charged dopant in GaAs. In 5, a longer line changed it by 0.016 eV (1%) on average. In 29 random cases, two searches from different seeds, one twice as wide and neither with exchanges of atoms, gave main values within 0.05 eV in 25. For a vacancy and an interstitial in SiC they differed by 0.6 and 0.7 eV (19 and 66%). In 6 cases the energy at some charge differed by over 0.1 eV, so the other charges and the levels are less sure. On 67 bindings in 14 semiconductors, r²SCAN in VASP differed by 0.024 eV (2%) on average, and at most by 0.18 eV (43%), for Cu in InP. That leaves out five in which VASP ended in another spin state, and those in which it gave no value. In 58 tests of r²SCAN, PBEsol and RPBE on small cells, these settings gave forces within 0.5% of those at 600 eV with the default cores.", "charge": {"at_the_core": 0, "in_the_perfect_crystal": 0}, "binding_energy_eV": {"r²SCAN": 4.19, "HSE06": 4.03, "dielectric-dependent r²SCAN hybrid": 4.22}, "agreement": "All find attraction. They span 0.19 eV, or 5% of their mean size.", "by_charge": {"+2": {"r²SCAN at the core": "not calculated", "r²SCAN in the perfect crystal": "4 Si at 2.40–2.95 Å, 0.0 μB, and metastable, as freeing carriers to a band gains 0.12 eV"}, "+1": {"r²SCAN at the core": "not calculated", "r²SCAN in the perfect crystal": "3 Si at 2.34–2.90 Å, 1.0 μB"}, "0": {"r²SCAN at the core": "11 Si at 2.75–3.29 Å, 0.0 μB", "r²SCAN in the perfect crystal": "10 Si at 2.55–2.83 Å, 0.0 μB", "binding_eV": {"r²SCAN": 4.19, "HSE06": 4.03}}, "−1": {"r²SCAN at the core": "not calculated", "r²SCAN in the perfect crystal": "5 Si at 2.55–3.11 Å, 1.0 μB"}, "−2": {"r²SCAN at the core": "not calculated", "r²SCAN in the perfect crystal": "8 Si at 2.70–3.20 Å, 0.0 μB, and metastable, as freeing carriers to a band gains 0.11 eV"}}, "charge_levels": {"about": "Transitions between the charges that count, in eV above the perfect crystal's valence edge, so with no shallow, hydrogen-like ones. HSE06 has only the charges that r²SCAN makes stable, or nearly so, in or near its gap, at the core or in the crystal. The core's are given only within the window in which the clean core stays neutral, as judged by the clean array's bands and by opening a bond to trap two carriers.", "r²SCAN": {"crystal's_gap": 0.77, "in_the_perfect_crystal": {"+1/0": 0.21, "0/−1": 0.75}, "window": [0.14, 0.73], "at_the_core": "none found", "binding_eV_with_the_Fermi_level_at_the_window's_ends": [4.12, 4.19]}, "HSE06": {"crystal's_gap": 1.15, "in_the_perfect_crystal": {"+2/+1": 0.14, "+1/0": 0.29}, "window": [0.16, 1.11], "at_the_core": "none found", "binding_eV_with_the_Fermi_level_at_the_window's_ends": [3.9, 4.03]}}, "structures_in_r²SCAN": {"about": "Of the main states. Atoms are given in Å from the guest, with z along the line, and at the core y normal to {111}. The crystal's nearest neighbours are 2.36 Å apart. An interstitial's clean site is the six nearest atoms of the clean cell. A Löwdin charge depends on its basis, and suits only a comparison of the two places.", "clean_core": {"period_ang": 7.7, "in_7.70_ang_of_line": {"rings_of_3_4_5_or_7_atoms": {"5": 3}, "atoms_without_their_four_usual_neighbours": {}}, "shortest_and_longest_bonds_ang": {"Si–Si": [2.31, 2.46]}, "least_and_greatest_bond_angle_deg": [90, 126]}, "at_the_core": {"ang_from_the_core's_middle": 0.1, "side": "level with its middle", "clean_site's_Voronoi_volume_percent_over_the_crystal's": 3.2, "electron's_potential_energy_at_the_clean_site_over_the_far_atoms'_eV": -0.02, "nearest_atoms": "11 Si at 2.75–3.29 Å", "host_atoms_that_moved_over_0.3_bonds": 0, "Lowdin_charge_e": 0.18, "moment_added_to_the_cell_muB": 0.0, "atoms": ["Ar 0.00 0.00 0.00", "Si -2.07 -0.06 -1.81", "Si 2.05 -0.08 1.82", "Si -0.03 0.89 -2.77", "Si 0.04 0.90 2.79", "Si 2.06 -0.07 -2.32", "Si -2.06 -0.05 2.33", "Si 3.07 0.71 -0.24", "Si -3.09 0.70 0.26", "Si 1.72 -2.42 1.26", "Si -1.81 -2.39 -1.24", "Si -0.59 -3.14 0.81", "Si 0.01 3.12 -1.98", "Si 0.01 3.14 2.05", "Si -1.05 3.80 0.06", "Si 1.72 -2.41 -2.65", "Si -1.79 -2.38 2.67"]}, "in_the_perfect_crystal": {"nearest_atoms": "10 Si at 2.55–2.83 Å", "host_atoms_that_moved_over_0.3_bonds": 0, "Lowdin_charge_e": 0.3, "moment_added_to_the_cell_muB": 0.0, "relaxation_volume_from_the_cell's_pressure_ang3": 25.0, "atoms": ["Ar 0.00 0.00 0.00", "Si -2.40 -0.85 0.00", "Si 0.01 2.55 0.00", "Si 1.21 -0.85 2.07", "Si 1.21 -0.85 -2.07", "Si -2.30 1.63 0.00", "Si 1.16 1.63 1.99", "Si 1.16 1.63 -1.99", "Si -1.15 -1.64 1.99", "Si -1.15 -1.64 -1.99", "Si 2.31 -1.63 0.00"]}}, "run_times": ["r²SCAN relaxation of the host alone in the dipole's cell, with a search for lower electronic states, in our DFT code (576 atoms): 293 s on 32 vCPUs (AMD EPYC).", "a search of a defect's sites and shapes, with the learned potential PET-MAD, 2 runs (576 atoms): 258 to 378 s each on 16 vCPUs (AMD EPYC).", "r²SCAN relaxation of the defect in the dipole's cell, with a search for lower electronic states, in our DFT code (577 atoms): 25 s on one H100.", "relaxations with a learned potential, and not DFT, 8 runs (577 atoms): 4 to 19 s each on one shared H100.", "HSE06 single point of the defect in the dipole's cell, with a search for lower electronic states, in our DFT code (577 atoms): 45 s on one H100.", "HSE06 single point of the host alone in the dipole's cell, with a search for lower electronic states, in our DFT code (576 atoms): 46 s on one H100.", "r²SCAN relaxation of carriers that the clean core traps, in the dipole's cell, with a search for lower electronic states, in our DFT code, 2 runs (576 atoms): 335 to 360 s each on 32 vCPUs (AMD EPYC).", "dielectric-dependent r²SCAN hybrid single point of the defect in the dipole's cell, with a search for lower electronic states, in our DFT code (577 atoms): 60 s on one H100.", "dielectric-dependent r²SCAN hybrid single point of the host alone in the dipole's cell, with a search for lower electronic states, in our DFT code (576 atoms): 57 s on one H200.", "r²SCAN relaxation of the host alone in the perfect supercell, with a search for lower electronic states, in our DFT code (576 atoms): 321 s on 32 vCPUs (AMD EPYC).", "r²SCAN relaxation of the defect in the perfect supercell, with a search for lower electronic states, in our DFT code, 14 runs (577 atoms): 27 to 116 s each on one H100.", "HSE06 single point of the defect in the perfect supercell, with a search for lower electronic states, in our DFT code, 5 runs (577 atoms): 46 to 53 s each on one H100.", "HSE06 single point of the host alone in the perfect supercell, with a search for lower electronic states, in our DFT code (576 atoms): 47 s on one H100.", "dielectric-dependent r²SCAN hybrid single point of the defect in the perfect supercell, with a search for lower electronic states, in our DFT code (577 atoms): 67 s on one H100.", "dielectric-dependent r²SCAN hybrid single point of the host alone in the perfect supercell, with a search for lower electronic states, in our DFT code (576 atoms): 56 s on one H200."]}